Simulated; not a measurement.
{"material": "amorphous SiO₂/largely crystalline HfO₂ with an oxide layer of 75% Nb and 25% Sn", "family": "dipole layers between amorphous silica and largely crystalline hafnia", "design": {"dopant": "Nb", "codopant": "Sn", "share": 25}, "added_cations_1e14_per_cm2": {"Nb": 5.44, "Sn": 1.81}, "method": "Learned potentials made this structure. NEP89 quenched the two films, and PET-MAD relaxed them, and then, with every mass set to 25 u, melted the middle of the stack at 5000 K, held it at 3200 K for 4.5 ps, cooled it to 1400 K in 9 ps and then to 100 K, and relaxed it. r²SCAN at 500 eV (PAW, Γ point, dipole correction) then relaxed it for up to 12 steps, towards 0.12 eV/Å. Atoms tagged 0 stayed where the potentials put them, and those tagged 2 moved as one body. The undoped stacks' and crystalline oxides' values were calculated beforehand in the DFT code, with the same PAW files. A threshold shift is the vacuum step of a blank, which is the same stack with a layer of HfO₂, less this stack's.", "check_against_measurements": "This method missed its check: for six elements, differences between mean shifts were 0.32 V off, where 0.25 was allowed and predicting no change gives 0.44. That supports a large change's direction, and not its size. The other quantities are unchecked. No measured shift was compared for Nb. No measured shift was compared for Sn.", "limits": "There is no silicon channel, gate metal or fixed charge, and the layer was put at the interface by hand. The potentials have no explicit long-range electrostatics. PET-MAD's energies favour large dipoles more than r²SCAN's do, so it probably exaggerates differences between layers. The slab's free faces can set its gap. The melt's height is fixed by an assumed volume for each oxide, which the added thickness mostly repeats.", "note": "This is one small glass. Its step scatters from glass to glass by 0.6 to 1.2 V, depending on the layer, so only the mean of many is a prediction. A state's shares are as the DFT code divides it among the atoms, and another division would give other shares.", "zero_of_the_shifts": "The blank only adds HfO₂ to HfO₂, which should shift nothing, yet its vacuum step lies 0.26 ± 0.05 V from that of the stack with no layer, for an unknown cause. So the zero of these shifts is unsure by about that much, and those from the blank were mostly more negative than the measured ones. This layer's mean shift is negative from the blank and positive from the stack with no layer, so the calculation doesn't show which way it moves a threshold.", "threshold_shift_of_all_cells_V": {"mean": -0.261, "standard_error": 0.077, "cells": 123, "mean_from_the_stack_with_no_layer": 0.012}, "r2SCAN": {"vacuum_step_hafnia_less_silica_eV": -1.486, "slab_gap_eV": 3.431, "highest_filled_state_shares": {"Si": 0.0, "O": 0.95, "Hf": 0.05, "Sn": 0.0, "Nb": 0.0}, "lowest_empty_state_shares": {"Si": 0.0, "O": 0.33, "Hf": 0.05, "Sn": 0.02, "Nb": 0.61}, "threshold_shift_V": -0.536, "largest_force_left_eV_per_angstrom": 0.099, "dopants": {"Nb": {"effective_coordination_number": 4.49, "oxygen_bond_angstrom": 1.904, "share_of_its_oxygens_on_Si": 0.19, "share_of_its_oxygens_on_Hf": 0.62}, "Sn": {"effective_coordination_number": 5.32, "oxygen_bond_angstrom": 2.05, "share_of_its_oxygens_on_Si": 0.27, "share_of_its_oxygens_on_Hf": 0.64}}, "Si_O_Si_bridges": 41, "oxygens_on_one_Si": 13, "O_O_bonds": 0}, "structure_from_the_learned_potentials": {"cell_angstrom": [10.5, 10.5, 30.0], "elements": "Si O Si O Si O Si Si O O O Si O Si O O O Si O O O O Si O Si O O O O Si O O O O O O Si Si Si Si Si O O O O O Si O O O O O O O O O Si O O O Si Si O O O Si O Si O O Si Si O O Hf Hf O O Hf O Hf O O O O Hf Hf O Hf O Hf O O Hf O O O O O Hf O Hf O O O O Hf O O O O Hf O O Hf O O Hf Hf O O Hf O Hf Hf O Hf O O O Hf O O O Hf O O O O O O Hf Hf O Sn O O O O O Nb O Nb Nb O O O Nb O O O O Nb O Sn O O O O Nb O", "tags": "010100001111110111111101100110010010111010000111100000100001010011010010121221122121122112221112211121211111221211112211122212121221221222121222111111111111111111111111111", "positions_angstrom": [[3.743, 9.258, 7.313], [3.471, 1.84, 10.782], [0.996, 9.025, 6.472], [2.42, 0.436, 12.717], [5.669, 6.847, 7.479], [3.729, 0.395, 7.526], [1.188, 6.043, 6.152], [9.689, 3.949, 5.921], [2.108, 10.456, 15.318], [9.7, 8.511, 14.86], [7.595, 2.995, 12.876], [8.745, 1.228, 9.358], [3.25, 6.354, 12.291], [3.757, 4.879, 11.855], [6.398, 7.084, 8.904], [6.758, 1.488, 15.005], [10.394, 6.77, 12.87], [5.348, 2.35, 15.093], [0.285, 4.432, 9.883], [9.846, 1.713, 14.256], [4.994, 2.447, 13.502], [7.306, 5.816, 11.019], [3.985, 4.706, 6.274], [2.011, 10.398, 10.132], [2.169, 1.046, 11.249], [5.349, 4.508, 5.348], [6.988, 3.467, 7.181], [8.96, 2.554, 10.278], [0.892, 2.018, 11.083], [10.188, 5.199, 8.586], [9.614, 4.097, 7.548], [9.635, 9.25, 12.384], [8.946, 6.193, 8.871], [3.477, 3.138, 6.512], [2.615, 3.965, 12.492], [4.702, 2.614, 8.594], [6.077, 3.057, 12.47], [6.631, 5.984, 12.48], [4.493, 2.855, 10.132], [4.295, 1.884, 7.209], [10.329, 3.202, 10.865], [2.595, 9.152, 6.164], [4.532, 5.652, 7.524], [8.241, 4.316, 5.215], [0.747, 9.041, 8.082], [4.027, 4.413, 10.334], [10.381, 8.282, 13.438], [8.337, 8.104, 10.417], [9.148, 10.438, 10.199], [8.18, 1.117, 6.177], [0.695, 7.567, 5.805], [9.844, 1.242, 8.186], [0.072, 10.287, 5.983], [0.232, 5.026, 5.334], [0.572, 8.351, 10.379], [2.716, 5.594, 5.748], [6.854, 4.629, 6.03], [5.634, 1.477, 6.397], [7.288, 1.22, 8.588], [5.88, 2.622, 10.944], [9.772, 1.103, 6.535], [2.488, 9.806, 13.901], [5.046, 8.304, 6.976], [3.22, 8.6, 8.706], [5.737, 7.26, 12.748], [7.735, 6.78, 9.775], [6.85, 6.189, 6.54], [1.706, 9.031, 9.373], [0.929, 5.877, 7.763], [10.278, 2.436, 5.737], [9.601, 9.017, 10.8], [7.044, 1.832, 7.092], [4.014, 1.447, 20.992], [3.046, 3.141, 22.772], [3.076, 3.397, 20.644], [1.798, 6.633, 24.358], [5.901, 4.887, 24.782], [5.442, 3.792, 15.817], [3.12, 9.825, 20.298], [0.651, 4.884, 24.785], [1.798, 3.135, 24.358], [0.738, 1.31, 17.541], [8.296, 3.134, 22.773], [6.868, 1.741, 20.606], [8.331, 10.113, 16.449], [9.709, 8.383, 23.254], [7.048, 3.135, 24.359], [0.446, 4.826, 17.46], [10.458, 1.341, 19.297], [0.653, 8.384, 24.779], [4.46, 8.387, 23.254], [5.575, 10.137, 22.969], [7.15, 4.758, 20.503], [4.918, 4.821, 17.645], [8.706, 6.482, 16.02], [0.653, 1.385, 24.781], [8.295, 6.638, 22.772], [1.24, 2.843, 19.981], [5.948, 10.102, 19.674], [5.723, 8.286, 18.659], [3.094, 4.888, 24.73], [0.231, 4.699, 19.427], [0.324, 6.632, 22.969], [4.238, 4.932, 21.208], [4.346, 8.396, 21.235], [1.803, 8.004, 20.532], [7.795, 10.056, 20.699], [9.336, 8.442, 21.181], [0.326, 3.135, 22.968], [3.044, 10.134, 22.771], [7.608, 7.964, 17.842], [9.71, 4.883, 23.255], [3.127, 5.538, 17.172], [9.576, 4.739, 21.188], [2.558, 1.119, 16.786], [6.631, 1.637, 17.87], [8.345, 1.389, 24.73], [1.796, 10.134, 24.356], [0.136, 8.56, 19.625], [9.344, 1.44, 21.176], [2.477, 3.054, 16.163], [9.71, 1.386, 23.255], [5.902, 1.385, 24.784], [7.046, 6.636, 24.357], [3.449, 6.746, 20.431], [3.095, 8.385, 24.729], [8.2, 6.529, 20.691], [3.094, 1.387, 24.724], [7.001, 8.078, 20.393], [8.342, 4.886, 24.727], [4.46, 4.886, 23.255], [9.214, 3.13, 19.176], [8.345, 8.386, 24.73], [8.294, 10.137, 22.773], [1.218, 5.342, 13.109], [5.574, 3.136, 22.97], [3.045, 6.636, 22.772], [5.903, 8.388, 24.781], [5.467, 6.39, 15.532], [0.322, 10.134, 22.969], [2.065, 5.219, 19.995], [4.462, 1.385, 23.253], [7.048, 10.136, 24.359], [5.574, 6.637, 22.967], [5.244, 1.475, 19.297], [3.906, 9.021, 14.046], [9.132, 10.176, 19.251], [5.584, 9.412, 16.942], [0.097, 8.392, 17.62], [8.282, 3.779, 15.579], [9.209, 3.264, 14.0], [10.179, 3.97, 12.295], [8.114, 3.173, 20.733], [6.653, 0.362, 16.521], [7.542, 5.544, 13.704], [4.515, 1.317, 16.005], [9.797, 6.566, 19.455], [9.038, 8.298, 16.644], [0.389, 4.423, 14.678], [3.658, 8.489, 18.903], [2.429, 6.0, 14.688], [1.45, 8.645, 13.511], [7.269, 5.385, 15.727], [5.41, 4.69, 12.465], [4.215, 7.096, 14.087], [3.503, 0.63, 18.579], [4.981, 6.36, 19.021], [1.184, 10.363, 19.977], [4.393, 3.327, 18.972], [1.772, 4.732, 16.175], [6.863, 5.172, 17.549]]}, "structure_after_r2SCAN": {"cell_angstrom": [10.5, 10.5, 30.0], "elements": "Si O Si O Si O Si Si O O O Si O Si O O O Si O O O O Si O Si O O O O Si O O O O O O Si Si Si Si Si O O O O O Si O O O O O O O O O Si O O O Si Si O O O Si O Si O O Si Si O O Hf Hf O O Hf O Hf O O O O Hf Hf O Hf O Hf O O Hf O O O O O Hf O Hf O O O O Hf O O O O Hf O O Hf O O Hf Hf O O Hf O Hf Hf O Hf O O O Hf O O O Hf O O O O O O Hf Hf O Sn O O O O O Nb O Nb Nb O O O Nb O O O O Nb O Sn O O O O Nb O", "tags": "010100001111110111111101100110010010111010000111100000100001010011010010121221122121122112221112211121211111221211112211122212121221221222121222111111111111111111111111111", "positions_angstrom": [[3.743, 9.258, 7.313], [3.418, 1.921, 10.765], [0.996, 9.025, 6.472], [2.421, 0.48, 12.71], [5.669, 6.847, 7.479], [3.729, 0.395, 7.526], [1.188, 6.043, 6.152], [9.689, 3.949, 5.921], [2.136, 10.642, 15.353], [9.678, 8.648, 14.966], [7.555, 3.075, 12.936], [8.748, 1.258, 9.367], [3.245, 6.425, 12.312], [3.752, 4.95, 11.862], [6.398, 7.084, 8.904], [6.735, 1.676, 15.171], [10.399, 6.835, 13.025], [5.314, 2.508, 15.214], [0.282, 4.452, 9.899], [9.749, 1.853, 14.331], [4.968, 2.564, 13.616], [7.317, 5.894, 11.065], [3.985, 4.706, 6.274], [2.01, 10.454, 10.103], [2.148, 1.089, 11.244], [5.349, 4.508, 5.348], [6.988, 3.467, 7.181], [8.949, 2.596, 10.282], [0.854, 2.049, 11.122], [10.188, 5.199, 8.586], [9.614, 4.097, 7.548], [9.596, 9.258, 12.422], [8.946, 6.193, 8.871], [3.477, 3.138, 6.512], [2.612, 4.038, 12.509], [4.702, 2.614, 8.594], [6.036, 3.118, 12.531], [6.629, 6.052, 12.524], [4.48, 2.905, 10.134], [4.295, 1.884, 7.209], [10.306, 3.248, 10.908], [2.595, 9.152, 6.164], [4.532, 5.652, 7.524], [8.241, 4.316, 5.215], [0.747, 9.041, 8.082], [4.03, 4.472, 10.341], [10.351, 8.368, 13.539], [8.359, 8.148, 10.379], [9.166, 10.492, 10.244], [8.18, 1.117, 6.177], [0.695, 7.567, 5.805], [9.844, 1.242, 8.186], [0.072, 10.287, 5.983], [0.232, 5.026, 5.334], [0.587, 8.409, 10.412], [2.716, 5.594, 5.748], [6.854, 4.629, 6.03], [5.634, 1.477, 6.397], [7.288, 1.22, 8.588], [5.828, 2.654, 11.012], [9.772, 1.103, 6.535], [2.473, 9.919, 13.956], [5.046, 8.304, 6.976], [3.22, 8.6, 8.706], [5.727, 7.329, 12.785], [7.744, 6.808, 9.779], [6.85, 6.189, 6.54], [1.71, 9.064, 9.376], [0.929, 5.877, 7.763], [10.278, 2.436, 5.737], [9.606, 9.057, 10.829], [7.044, 1.832, 7.092], [3.971, 1.633, 21.193], [2.991, 3.334, 22.988], [3.041, 3.593, 20.848], [1.742, 6.826, 24.574], [5.845, 5.081, 24.998], [5.365, 3.951, 15.939], [3.073, 10.003, 20.491], [0.596, 5.077, 25.0], [1.743, 3.328, 24.574], [0.758, 1.407, 17.749], [8.24, 3.328, 22.988], [6.835, 1.935, 20.8], [8.271, 10.275, 16.582], [9.654, 8.576, 23.47], [6.992, 3.329, 24.575], [0.454, 4.983, 17.626], [10.445, 1.527, 19.488], [0.598, 8.577, 24.994], [4.405, 8.58, 23.47], [5.519, 10.33, 23.184], [7.133, 4.941, 20.714], [4.882, 4.955, 17.818], [8.625, 6.673, 16.122], [0.598, 1.579, 24.997], [8.239, 6.832, 22.988], [1.203, 3.04, 20.174], [5.931, 10.279, 19.875], [5.721, 8.461, 18.834], [3.038, 5.082, 24.946], [0.207, 4.89, 19.597], [0.268, 6.825, 23.184], [4.192, 5.128, 21.411], [4.295, 8.569, 21.446], [1.768, 8.184, 20.67], [7.776, 10.249, 20.903], [9.304, 8.635, 21.382], [0.27, 3.329, 23.184], [2.989, 10.328, 22.986], [7.585, 8.124, 17.978], [9.655, 5.077, 23.471], [3.117, 5.677, 17.261], [9.561, 4.926, 21.393], [2.54, 1.22, 16.911], [6.572, 1.81, 18.058], [8.289, 1.582, 24.946], [1.741, 10.327, 24.571], [0.086, 8.747, 19.797], [9.314, 1.632, 21.381], [2.419, 3.166, 16.363], [9.655, 1.579, 23.47], [5.847, 1.579, 25.0], [6.991, 6.83, 24.573], [3.419, 6.938, 20.586], [3.04, 8.579, 24.945], [8.186, 6.711, 20.909], [3.039, 1.58, 24.939], [6.99, 8.244, 20.556], [8.286, 5.08, 24.943], [4.405, 5.08, 23.471], [9.19, 3.315, 19.37], [8.29, 8.579, 24.946], [8.239, 10.33, 22.989], [1.216, 5.392, 13.192], [5.519, 3.329, 23.186], [2.99, 6.829, 22.988], [5.848, 8.582, 24.997], [5.464, 6.55, 15.547], [0.266, 10.328, 23.184], [2.046, 5.401, 20.154], [4.407, 1.579, 23.468], [6.993, 10.329, 24.575], [5.518, 6.831, 23.183], [5.201, 1.636, 19.498], [3.876, 9.103, 14.109], [9.094, 10.373, 19.45], [5.544, 9.605, 17.139], [0.044, 8.574, 17.79], [8.246, 3.947, 15.672], [9.146, 3.412, 14.077], [10.17, 4.034, 12.338], [8.095, 3.357, 20.937], [6.601, 0.558, 16.689], [7.528, 5.616, 13.76], [4.496, 1.469, 16.147], [9.762, 6.749, 19.656], [9.003, 8.483, 16.767], [0.393, 4.512, 14.776], [3.654, 8.668, 19.108], [2.45, 6.062, 14.75], [1.409, 8.765, 13.622], [7.214, 5.547, 15.819], [5.397, 4.762, 12.484], [4.194, 7.179, 14.108], [3.472, 0.799, 18.758], [4.947, 6.525, 19.15], [1.137, 10.548, 20.201], [4.364, 3.498, 19.171], [1.745, 4.86, 16.299], [6.812, 5.327, 17.645]]}, "run_times": ["melt and quench of 2 cells with the learned potential PET-MAD, 64 runs (171 atoms): 3,361 to 6,929 s each on 4 vCPUs (AMD EPYC, Intel Xeon).", "r²SCAN relaxation, 128 runs (171 atoms): 155 to 892 s each on 16 vCPUs (AMD EPYC, Intel Xeon).", "HSE06 single point, 4 runs (171 atoms): 633 to 824 s each on 16 vCPUs (AMD EPYC, Intel Xeon)."]}